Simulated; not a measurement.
{"formula": "CsAuI2Br2", "space_group": "P2_1/c", "property": "electric field gradients and quadrupole couplings", "method": {"name": "r²SCAN+rVV10", "program": "dft", "known_error": "These runs use's own PAW data, which differ from the ground state's."}, "notes": ["The gradients are for atoms at rest. Vzz is the tensor's principal value of largest size. A coupling is the size of eQVzz/h, for the isotope's tabulated quadrupole moment Q (Stone, IAEA, INDC(NDS)-0833, 2021).", "Spin–orbit coupling is left out, which can move the gradients at and beside Au and I. In our tests it moved some heavy elements' by next to nothing, and Bi's in Bi₂Se₃ by over half.", "The remaining notes are on the crystal's structure and ground state.", "In our tests on compounds of Rh, Ir, Pd, Pt or Au with oxygen or a halogen, the gap in r²SCAN+rVV10 was typically 30 to 50% narrower than HSE06's, which may itself be too wide.", "With spin–orbit coupling a gap in r²SCAN+rVV10 is usually too narrow, so it needn't be nearer the real one than the gap without."], "caution": "Some of these results are doubtful; see the notes after them.", "values": {"sites": {"Cs": {"Vzz_1e21_V_per_m2": 3.67, "asymmetry": 0.91, "isotope": "133Cs", "quadrupole_coupling_size_MHz": 0.305, "highest_NQR_line_MHz": 0.059}, "Au": {"Vzz_1e21_V_per_m2": 7.75, "asymmetry": 0.3, "Vzz_axis": "at 89° to its shortest bond (to Br)", "isotope": "197Au", "quadrupole_coupling_size_MHz": 102, "highest_NQR_line_MHz": 52.0}, "I": {"Vzz_1e21_V_per_m2": 84.6, "asymmetry": 0.13, "isotope": "127I", "quadrupole_coupling_size_MHz": 1408, "highest_NQR_line_MHz": 421}, "Br": {"Vzz_1e21_V_per_m2": 57.2, "asymmetry": 0.12, "isotope": "79Br", "quadrupole_coupling_size_MHz": 427, "highest_NQR_line_MHz": 214}}}, "structure": {"cell": {"a": 7.645, "b": 6.5, "c": 10.535, "beta": 119.97}, "sites": [["Cs", "2a", 0, 0, 0], ["Au", "2d", 0.5, 0, 0.5], ["I", "4e", 0.4482, 0.1845, 0.8231], ["Br", "4e", 0.1312, 0.524, 0.8876]], "relaxed_in": "r²SCAN+rVV10", "starting_structure": "a calculated one, made by putting other elements into a structure from the Materials Project or the Crystallography Open Database and relaxing it with the learned potential PET-OMat"}, "ground_state": {"method": "r²SCAN+rVV10", "program": "dft", "energy_above_hull_meV_per_atom": 7, "magnetic_order": "none"}, "notes_on_the_results": {"notes": ["By Löwdin's projections in the DFT code, Au's d orbitals hold 9.45 electrons, and dxy + dx²−y² − (dxz + dyz)/2 − dz² is −0.43, with z along the axis of Vzz. These counts move charge from anions to cations, so they compare only between sites with like neighbours, and to about 0.03 electron. A positive imbalance makes Vzz more positive, but uneven p orbitals, which aren't counted, often outweigh it.", "The gradient at Au is less sure than the known error says. Those of linear gold(I) were 11 to 38% too small, and those of square-planar gold(III) up to 1.9 mm/s off, most of all where the measured one is near zero.", "Where the asymmetry is near 1, Vzz's sign and axis say little."]}, "run_times": {"this_property": ["r²SCAN+rVV10 single point with electric field gradients (12 atoms, 80 k-points): 52 s on 4 vCPUs (Intel Xeon).", "r²SCAN+rVV10 single point (12 atoms, 80 k-points): 27 s on 16 vCPUs (Intel Xeon).", "Together these used 11 vCPU-minutes."]}}